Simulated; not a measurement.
{"formula": "Tl4NpO5", "space_group": "I4/m", "property": "band gap", "method": {"name": "HSE06, without phonons or spin–orbit coupling", "program": "dft", "known_error": "We have no test on such magnets, and in our tests on four magnetic dioxides of actinides HSE06 missed the measured gap by 0.3 eV on average."}, "notes": ["Whether the gap is direct is judged in the zone of the magnetic cell, which is twice as large as the crystal's primitive cell and folds its bands.", "Spin–orbit coupling, which is left out, splits a partly filled f shell, and may change this gap markedly.", "The remaining notes are on the crystal's structure and ground state.", "A partly filled 5f shell has several states in r²SCAN, and a calculation can end in one that is up to 0.1 eV per atom above the lowest, with another gap and another ranking of the magnetic orders.", "The ground state's moments on neptunium are the spins alone, without the orbital moments that spin–orbit coupling brings. The real moments on neptunium, and their order, may be quite different, or they may vanish.", "r²SCAN puts the filled 5f levels of neptunium too high and the empty ones too low, so the real gap may be much wider than r²SCAN's, as it was by 1.5 to 2 eV in our tests of three dioxides.", "r²SCAN can choose the wrong magnetic order, or give one to a crystal that really has none."], "values": {"band_gap_eV": 2.47, "gap_type": "indirect", "least_direct_gap_eV": 2.55, "band_gap_with_spin_orbit_eV": null}, "structure": {"cell": {"a": 9.42, "c": 4.376}, "sites": [["Tl", "8h", 0.198, 0.4103, 0], ["Np", "2a", 0, 0, 0], ["O", "2b", 0, 0, 0.5], ["O", "8h", 0.1447, 0.841, 0]], "relaxed_in": "r²SCAN", "starting_structure": "a calculated one, made by putting other elements into a structure from the Materials Project or the Crystallography Open Database and relaxing it with the learned potential PET-OMat"}, "ground_state": {"method": "r²SCAN", "program": "dft", "energy_above_hull_meV_per_atom": 0, "band_gap_eV": 1.72, "band_gap_with_spin_orbit_eV": 1.38, "magnetic_order": "antiferromagnetic"}, "notes_on_the_results": {"notes": ["HSE06 with spin–orbit coupling isn't set up here for magnets. The change that the coupling makes in r²SCAN would leave a gap of 2.13 eV, but what it does to this partly filled shell there needn't hold in HSE06."]}, "run_times": {"this_property": ["HSE06 single point with band energies, 2 runs (20 atoms, 18 k-points, bands at 6 k-points, spin-polarised): 7.1 to 12 min each on 16 vCPUs.", "PBEsol+U single point, 2 runs (20 atoms, 8 k-points, spin-polarised): 18 to 19 s each on 4 vCPUs.", "PBEsol+U search for the lowest filling of the orbitals (20 atoms, 8 k-points, spin-polarised, light settings): 14 s on 4 vCPUs (Intel Xeon 6975P-C).", "Together these used 5.2 vCPU-hours."]}}